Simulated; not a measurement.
{"formula": "Sc2PSe", "space_group": "R-3m", "property": "plasma frequency and Fermi velocity", "method": {"name": "r²SCAN", "program": "The DFT code and BoltzTraP2 26.3.1", "known_error": "In our tests on 28 metals, its plasma frequencies missed the measured ones by 13% in the median and were mostly too high, most of all in the magnets Fe and FeSn, at 1.7 and 2.6 times the measured."}, "notes": ["BoltzTraP2 interpolated the bands from 290 irreducible k-points. The sums over the Fermi surface are at 300 K, without spin–orbit coupling. The plasma frequency is Drude's, unscreened. All electrons are taken to have one mean free path λ, which isn't calculated. Correlations that make electrons heavier are left out."], "caution": "The crystal's structure or ground state is in some doubt; see the notes after the results.", "values": {"plasma_frequency_eV": 4.38, "rms_fermi_velocity_1e5_m_per_s": 5.99, "resistivity_times_mean_free_path_1e-16_ohm_m2": 16.0, "lowest_plasma_frequency_eV": 3.45, "highest_plasma_frequency_eV": 4.77, "resistivity_times_mean_free_path_along_best_axis_1e-16_ohm_m2": 13.6, "resistivity_times_mean_free_path_along_worst_axis_1e-16_ohm_m2": 24.7}, "structure": {"cell": {"a": 3.789, "c": 18.916}, "sites": [["Sc", "6c", 0, 0, 0.258], ["P", "3a", 0, 0, 0], ["Se", "3b", 0, 0, 0.5]], "relaxed_in": "r²SCAN", "starting_structure": "a calculated one from the Alexandria database"}, "ground_state": {"method": "r²SCAN", "program": "dft", "energy_above_hull_meV_per_atom": 12, "magnetic_order": "none"}, "notes_on_the_results": {"notes": ["The plasma frequency is 4.77 eV in the ab plane and 3.45 along c, with a root mean square of 4.38. On their own k-mesh, these sums have 0.40 states per eV and atom at the Fermi level.", "The resistivity times λ is 13.6 × 10⁻¹⁶ Ω m² in the ab plane and 24.7 along c, with a harmonic mean of 16.0.", "The remaining notes are on the crystal's structure and ground state.", "The crystal lies 12 meV per atom above another structure of this formula, one built by analogy with a form of Sc₂AsSe, in space group P6_3/mmc."]}, "run_times": {"this_property": ["r²SCAN single point with band energies, 3 runs (4 atoms, 784 k-points): from 8 s (bands at 98 k-points) to 13 s (bands at 290 k-points) on 4 vCPUs (AMD EPYC), summing to 32 s.", "BoltzTraP2, band interpolation and Boltzmann transport, 2 runs (4 atoms, 3 bands): 5 s (98 irreducible k-points) and 5 s (290 irreducible k-points) on 4 vCPUs (AMD EPYC).", "Together these used 2.8 vCPU-minutes."]}}